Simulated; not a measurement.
{"formula": "YbOCl", "space_group": "R-3m", "property": "electric field gradients and quadrupole couplings", "method": {"name": "r²SCAN+rVV10", "program": "dft", "known_error": "In our tests on 74 crystals, none a known magnet or with a U, 83 quadrupole couplings lay typically 10% from the measured ones, but small ones can be far off, and in four salts with nearly degenerate d orbitals Fe's Mössbauer splittings were mostly 1.6 to 3 times too large."}, "notes": ["The gradients are for atoms at rest. Vzz is the tensor's principal value of largest size. A coupling is the size of eQVzz/h, for the isotope's tabulated quadrupole moment Q (Stone, IAEA, INDC(NDS)-0833, 2021).", "Spin–orbit coupling is left out, which can move the gradients at and beside Yb. In our tests it moved some heavy elements' by next to nothing, and Bi's in Bi₂Se₃ by over half.", "The gradients are those of the magnetic state, whose order, uneven filling of the orbitals or slight distortion can give a site a gradient or an asymmetry that the structure's symmetry forbids. Where it makes a site's atoms differ, the largest is given. An NQR line leaves out the hyperfine field of that order, which would split it.", "The remaining notes are on the crystal's structure and ground state.", "r²SCAN binds trivalent Yb too weakly, by about 0.6 eV for each Yb atom beyond its usual error, and divalent YbCl₂ by 0.4, in our tests against measurement. It also puts Yb's filled 4f levels too high, which narrows the gap of a compound of divalent Yb or closes it.", "Beside the open 4f shell of trivalent Ce, Eu or Yb, the gap in r²SCAN+rVV10 usually opens at the 4f levels, and was 4 to 8 times too narrow in our tests on five oxides.", "r²SCAN+rVV10 can choose the wrong magnetic order, or give one to a crystal that really has none."], "caution": "The crystal's structure or ground state is in some doubt; see the notes after the results.", "values": {"sites": {"Yb": {"Vzz_1e21_V_per_m2": null}, "O": {"Vzz_1e21_V_per_m2": -1.52, "asymmetry": 0.0, "isotope": "17O", "quadrupole_coupling_size_MHz": 0.94, "highest_NQR_line_MHz": 0.282}, "Cl": {"Vzz_1e21_V_per_m2": 2.03, "asymmetry": 0.0, "Vzz_axis": "along c", "isotope": "35Cl", "quadrupole_coupling_size_MHz": 4.02, "highest_NQR_line_MHz": 2.01}}}, "structure": {"cell": {"a": 3.71, "c": 27.546}, "sites": [["Yb", "6c", 0, 0, 0.1157], ["O", "6c", 0, 0, 0.1968], ["Cl", "6c", 0, 0, 0.3872]], "relaxed_in": "r²SCAN+rVV10", "starting_structure": "a calculated one from the Materials Project"}, "ground_state": {"method": "r²SCAN+rVV10", "program": "dft", "energy_above_hull_meV_per_atom": 0, "magnetic_order": "ferromagnetic", "kind_of_order_is_decided_in_this_method": false}, "notes_on_the_results": {"notes": ["In 10²¹ V/m², Vzz comes out as +5.23 (asymmetry 0.00) at Yb. That isn't given as a value, since the f shell may be partly filled, and this calculation can't be relied on for which of its orbitals are filled.", "By Löwdin's projections, Cl's p orbital along the axis of Vzz holds 1.77 electrons, and the two across it 1.79 each on average. These counts move charge from anions to cations, so they compare only between sites with like neighbours, and to about 0.03 electron. In our tests an imbalance of under 0.2 electron followed the gradient poorly.", "The remaining notes are on the crystal's structure and ground state.", "Only estimates put some other structures of this formula higher, so one may still be lower. They rest partly on a stored DFT result in the DFT code's r²SCAN, shifted by a fit to the scale of the DFT code's r²SCAN+rVV10, and partly on a structure that a learned potential relaxed, and DFT didn't.", "The magnetic order is undecided, since the lowest states are too close to rank with confidence.", "The gap depends on the order: in r²SCAN+rVV10 and on the same k-points, another state, with opposed spins and no net moment, has a gap that is 0.08 eV wider."]}, "run_times": {"this_property": ["r²SCAN+rVV10 single point with electric field gradients (6 atoms, 400 k-points, spin-polarised): 31 s on 4 vCPUs (AMD EPYC).", "r²SCAN+rVV10 single point (6 atoms, 400 k-points, spin-polarised): 41 s on 4 vCPUs (AMD EPYC).", "Together these used 4.8 vCPU-minutes."]}}